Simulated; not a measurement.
{"formula": "Cs2ZrI5Br", "space_group": "I4mm", "property": "band gap", "method": {"name": "HSE06, without phonons or spin–orbit coupling, but for the values that name the coupling", "program": "dft", "known_error": "In our tests on 150 semiconductors to which it gave 1 to 4 eV, HSE06 missed the measured gap by 0.3 eV on average, and was up to about 1 eV too narrow in ionic ones."}, "notes": ["The change that spin–orbit coupling makes to the gap is from HSE06 made self-consistent with it.", "In our tests on 16 gaps under 4 eV, HSE06 with the coupling was 0.2 eV narrower than measured on average, and it can be 1 eV narrower in an ionic crystal.", "Coordinates of k are in the reciprocal axes of the conventional cell."], "structure": {"cell": {"a": 8.182, "c": 11.343}, "sites": [["Cs", "4b", 0, 0.5, 0], ["Zr", "2a", 0, 0, 0.2454], ["I", "2a", 0, 0, 0.4982], ["I", "8c", 0.248, 0.248, 0.2503], ["Br", "2a", 0, 0, 0.0152]], "relaxed_in": "r²SCAN+rVV10", "starting_structure": "a calculated one from the Alexandria database"}, "values": {"band_gap_eV": 2.59, "gap_type": "indirect, but nearly direct", "valence_top_at": "Γ", "conduction_bottom_at": "zone-boundary point k = (0, 0, 1)", "least_direct_gap_eV": 2.61, "least_direct_gap_at": "Γ", "band_gap_with_spin_orbit_eV": 2.31, "least_direct_gap_with_spin_orbit_eV": 2.33}, "ground_state": {"method": "r²SCAN+rVV10", "program": "dft", "energy_above_hull_meV_per_atom": 5, "band_gap_eV": 1.99, "band_gap_with_spin_orbit_eV": 1.75, "magnetic_order": "none"}, "run_times": {"this_property": ["HSE06 single point with band energies (9 atoms, 3×3×3 k-mesh, bands at 5 k-points): 16 s on 16 vCPUs (AMD EPYC).", "HSE06 single point (9 atoms, 2×2×2 k-mesh): 5 s on 16 vCPUs (AMD EPYC).", "HSE06+SOC single point (9 atoms, 2×2×2 k-mesh): 26 s on 16 vCPUs (AMD EPYC).", "Together these used 13 vCPU-minutes."]}}